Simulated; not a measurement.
{"formula": "Ga0.5Al1.5O3", "space_group": "R-3c", "property": "random alloy", "of": {"alloy": "(Ga1-xAlx)2O3", "x": 0.75}, "method": {"name": "r²SCAN on a special quasirandom cell of 120 atoms, at 0 K and without the entropy of mixing; the gap is HSE06's without spin–orbit coupling, self-consistent on one k-point, plus what a dense mesh adds in the end members, and with degenerate band edges averaged", "program": "The DFT code, and icet 4.0 for the arrangement", "known_error": "In our tests on 19 crystals other than halides to which it gave over 6 eV, HSE06 missed the measured gap, mostly an edge of absorption, by 0.65 eV on average, and was usually too narrow; in 15 alloys, mostly of tetrahedral semiconductors, its bowing was 0.2 eV off on average."}, "notes": ["The distances are means over each shared site's 6 nearest atoms.", "The formation energy is relative to α-Ga, fcc Al and O₂ molecules.", "Our list of phases has no other structure of this formula, so none was compared.", "Coordinates of k are in the reciprocal axes of the conventional cell."], "values": {"band_gap_eV": 6.81, "band_gap_with_spin_orbit_eV": 6.81, "gap_type": "indirect", "valence_top_at": "near k = (0.17, 0.17, 0)", "conduction_bottom_at": "Γ", "least_direct_gap_eV": 6.87, "bowing_at_this_x_eV": 2.66, "end_members_gaps_in_this_structure_eV": {"Ga2O3": 4.63, "Al2O3": 8.1}, "mixing_energy_meV_per_atom": 9.0, "interaction_parameter_eV_per_shared_site": 0.119, "formation_energy_eV_per_atom": -2.99, "density_g_per_cm3": 4.66, "volume_Å3_per_atom": 8.78, "volume_above_vegards_law_percent": 0.1, "mean_nearest_neighbour_distances_Å": {"Ga–O": 1.98, "Al–O": 1.92}}, "measured": ["Measured on Al3GaO6 (alloy, R-3c): band gap 7.88 eV (film, XPS energy-loss onset)."], "structure": {"cell": {"a": 4.817, "c": 13.11}, "sites": [[{"Ga": 0.25, "Al": 0.75}, "12c", 0, 0, 0.1471], ["O", "18e", 0.3057, 0, 0.25]], "relaxed_in": "r²SCAN", "starting_structure": "one between the relaxed Ga2O3 and Al2O3, both begun in the structure of Ga2O3, which is a measured one from the Crystallography Open Database"}, "ground_state": {"method": "r²SCAN", "program": "dft", "energy_above_hull_meV_per_atom": 13}, "notes_on_the_results": {"notes": ["The bowing is of the gap from near k = (0.17, 0.17, 0) to Γ, which is 4.63 eV in Ga2O3 and 8.20 in Al2O3.", "Among measured and predicted phases the hull is of Al2O3 (R-3c) and Ga2O3 (C2/m), and lies 4 meV per atom below the end members in this structure, from which the mixing energy is taken.", "The structure is the supercell's average, in Ga2O3's symmetry, and the atoms lie up to 0.08 Å from its sites. A learned potential took the relaxation's first steps, and DFT finished it."]}, "run_times": {"this_property": ["r²SCAN single point, 6 runs (10 atoms): from 5 s (100 k-points, spin-polarised) to 9 s (98 k-points, spin-polarised) on 4 vCPUs, summing to 39 s.", "r²SCAN relaxation, 2 runs (10 atoms): 10 s (100 k-points, 5 steps) and 22 s (98 k-points, 4 steps) on 4 vCPUs (Intel Xeon).", "r²SCAN relaxation (120 atoms, 2×2×2 k-mesh, 4 steps): 7.2 min on 16 vCPUs (Intel Xeon).", "r²SCAN single point with band energies, 6 runs (10 atoms): from 2 s (12 k-points, bands at 3 k-points) to 9 s (98 k-points, bands at 91 k-points) on 4 vCPUs, summing to 27 s.", "r²SCAN single point with band energies (120 atoms, 1 k-point, bands at 7 k-points): 2.0 min on 16 vCPUs (Intel Xeon).", "The learned potential PET-MAD, first guess at the structure, which DFT may not use (10 atoms): 11 s on 4 vCPUs (Intel Xeon).", "The learned potential PET-MAD, relaxations of the shaken end members, with the choice of their supercell (120 atoms): 33 s on 4 vCPUs (Intel Xeon).", "HSE06 single point with band energies, 4 runs (10 atoms, bands at 3 k-points): from 12 s (4×4×4 k-mesh) to 17 s (12 k-points) on 16 vCPUs, summing to 54 s.", "icet and the learned potential PET-MAD, search for a special quasirandom structure, and its relaxation to start DFT from (120 atoms): 54 s on 4 vCPUs (AMD EPYC).", "r²SCAN+SOC single point with band energies, 2 runs (10 atoms, 12 k-points, bands at 3 k-points): 7 to 16 s each on 4 vCPUs (AMD EPYC).", "HSE06 single point with unfolded bands (120 atoms, 1 k-point, bands at 3 k-points): 11 min on 16 vCPUs (Intel Xeon).", "Together these used 5.9 vCPU-hours.", "Its runs, timed or not, include those on its pure end members."]}}